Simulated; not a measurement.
{"formula": "Hf3MoFe8", "space_group": "R3m", "property": "plasma frequency and Fermi velocity", "method": {"name": "r²SCAN", "program": "The DFT code and BoltzTraP2 26.3.1", "known_error": "In our tests on 28 metals, its plasma frequencies missed the measured ones by 13% in the median and were mostly too high, most of all in the magnets Fe and FeSn, at 1.7 and 2.6 times the measured."}, "notes": ["BoltzTraP2 interpolated the bands from 396 irreducible k-points. The sums over the Fermi surface are at 300 K, without spin–orbit coupling. The plasma frequency is Drude's, unscreened. All electrons are taken to have one mean free path λ, which isn't calculated. Correlations that make electrons heavier are left out.", "These are the figures of the magnetic order that is given, and can change much with that order.", "The remaining notes are on the crystal's structure and ground state.", "r²SCAN puts the magnetic metals Cr, Fe and Co too low in energy beside many of their compounds, so one that has been made can seem unstable, most of all where that element is among its competing phases.", "r²SCAN can give a metal moments that are too large, or that the real one lacks, and can choose the wrong order."], "structure": {"cell": {"a": 4.93, "c": 24.152}, "sites": [["Hf", "3a", 0, 0, 0], ["Hf", "3a", 0, 0, 0.1276], ["Hf", "3a", 0, 0, 0.5066], ["Mo", "3a", 0, 0, 0.6287], ["Fe", "3a", 0, 0, 0.3152], ["Fe", "3a", 0, 0, 0.8158], ["Fe", "9b", 0.167, 0.833, 0.3984], ["Fe", "9b", 0.1673, 0.8327, 0.8992]], "relaxed_in": "r²SCAN", "starting_structure": "a calculated one from the Alexandria database"}, "values": {"plasma_frequency_eV": 2.91, "rms_fermi_velocity_1e5_m_per_s": 2.93, "resistivity_times_mean_free_path_1e-16_ohm_m2": 18.0, "lowest_plasma_frequency_eV": 2.85, "highest_plasma_frequency_eV": 3.04, "resistivity_times_mean_free_path_along_best_axis_1e-16_ohm_m2": 16.5, "resistivity_times_mean_free_path_along_worst_axis_1e-16_ohm_m2": 18.9, "spin_polarisation_of_current_percent": -22}, "ground_state": {"method": "r²SCAN", "program": "dft", "energy_above_hull_meV_per_atom": 57, "magnetic_order": "ferrimagnetic"}, "notes_on_the_results": {"notes": ["The plasma frequency is 2.85 eV in the ab plane and 3.04 along c, with a root mean square of 2.91.", "The resistivity times λ is 18.9 × 10⁻¹⁶ Ω m² in the ab plane and 16.5 along c, with a harmonic mean of 18.0.", "The mean plasma frequency is 1.82 eV for the majority spin and 2.28 eV for the minority spin, which add in squares. In these sums the two spins have 0.28 and 0.26 states per eV and atom, with root-mean-square velocities of 2.53 and 3.30 × 10⁵ m/s. With one relaxation time, the current's spin polarisation is 22%, in favour of the minority spin."]}, "run_times": {"this_property": ["r²SCAN single point with band energies, 6 runs (12 atoms, 512 k-points, spin-polarised): from 48 s (bands at 198 k-points) to 3.3 min (bands at 320 k-points) on 16 vCPUs, summing to 10 min.", "BoltzTraP2, band interpolation and Boltzmann transport, 3 runs (12 atoms, 14 bands): from 5 s (58 irreducible k-points) to 6 s (396 irreducible k-points) on 4 vCPUs (Intel Xeon), summing to 16 s.", "Together these used 2.7 vCPU-hours."]}}